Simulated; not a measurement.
{"material": "amorphous Ge₂₇Sb₇Se₅₆Te₁₀", "family": "infrared chalcogenide glasses", "design": {"base": "Se", "second": "Ge", "second_percent": 27, "third": "Te", "third_percent": 10, "fourth": "Sb", "fourth_percent": 7}, "nominal_atomic_percent": {"Ge": 27.0, "Sb": 7.0, "Se": 56.0, "Te": 10.0}, "method": "One cell of this glass, which learned potentials quenched from the melt and DFT then relaxed. One cell's values scatter about the glass's. The melts were cooled under a load, which was chosen to bring six trial glasses near their measured densities. So fast a quench leaves more disorder than a real glass has, and the composition may really crystallise or unmix. VASP then calculated the cells in r²SCAN+rVV10 at one k-point, without spin. A cell counts as relaxed if no force is over 0.15 eV/Å. A learned potential proposes how the ions follow a strain or a field, and directions in which it slides are pinned. That can leave one cell's modulus a fifth too high. The moduli are Voigt's averages, an upper bound. Neighbours are counted within 0.4 Å of the sum of their covalent radii but not across four-membered rings, and their means are over the atoms. The mean bond length averages each kind of bond's median. The formation energy is from the elements' crystals and molecules, whose runs had their own cutoff and k-meshes, with no correction. The electrons' responses are plain r²SCAN's. The spectrum is of independent electrons on a finer mesh, with the empty bands raised by HSE06's shift. Tauc's line is fitted where α is 100,000 to 400,000 per cm. The index is at 1550 nm, from that spectrum alone. The index leaves out the defects' absorption, below the Tauc gap or under 0.25 eV in r²SCAN. A nearly gapless cell's index can be a fifth from the others'.", "check_against_measurements": {"summary": "Against measurements on chalcogenide films and glasses, this method's mean error, and its root-mean-square error in a change, were: density 3% low and 4% (32 cases, and 1 with no value); Young's modulus 14% low and 20% (32 cases); index 7% high and 11% (18 cases); dielectric constant κ 4% high and 24% (8 cases, and 2 with no value); Tauc gap 22% low and 29% (27 cases). Over amorphous materials of all sorts, they were 1% high and 2% for 50 bond lengths, and 1% high and 13% for 53 coordination numbers. Between like materials the Tauc gap did no better than predicting no change. There were too few cases to judge dielectric constant κ. No formation energy or thermal conductivity was compared.", "properties": {"density": {"bar": "met", "least_change_taken_as_resolved": "10%"}, "Young's modulus": {"bar": "missed, with an error in a change of 20%, against a bar of 13% and 44% for predicting no change", "least_change_taken_as_resolved": "22%"}, "refractive index": {"bar": "missed, with an error in a change of 11%, against a bar of 3.5% and 22% for predicting no change", "least_change_taken_as_resolved": "13%"}, "mean bond length": {"bar": "missed, with an error in a change of 2.7% among films, against a bar of 2% and 22% for predicting no change", "least_change_taken_as_resolved": "4%"}, "mean coordination number": {"bar": "missed, with an error in a change of 13% (15% among films), against a bar of 10% and 69% for predicting no change", "least_change_taken_as_resolved": "17%"}}, "failed": {"Tauc gap, between like materials": "an error in a change of 29%, against a bar of 9% and 24% for predicting no change"}}, "atoms_in_the_cell": {"Ge": 27, "Sb": 6, "Se": 55, "Te": 10}, "density_g_per_cm3": 4.487, "youngs_modulus_gpa": 17.676, "mean_coordination": 2.633, "mean_bond_length_angstrom": 2.457, "formation_energy_ev_per_atom": -0.17, "bulk_modulus_gpa": 12.935, "shear_modulus_gpa": 6.947, "failures": [], "structure_from_the_learned_potential": {"cubic_cell_side_angstrom": 14.466, "positions_angstrom": {"Ge": [[9.726, 1.878, 2.172], [9.132, 10.948, 9.112], [4.156, 11.259, 2.131], [3.519, 0.322, 2.369], [7.786, 8.814, 11.651], [11.433, 9.207, 11.066], [9.769, 4.966, 7.586], [0.808, 12.21, 12.948], [3.043, 2.428, 9.679], [4.917, 12.823, 5.275], [10.836, 1.824, 13.465], [14.186, 11.484, 5.106], [4.524, 6.436, 5.115], [3.859, 2.994, 0.934], [0.669, 9.589, 11.218], [4.214, 8.587, 11.467], [14.34, 2.557, 7.972], [1.303, 13.58, 7.16], [12.313, 4.104, 1.435], [13.24, 5.794, 6.842], [5.654, 9.966, 14.34], [7.203, 11.952, 7.096], [8.36, 2.433, 8.457], [11.093, 10.468, 3.199], [13.836, 1.006, 10.9], [4.146, 4.929, 12.177], [8.352, 0.483, 5.118]], "Sb": [[10.598, 8.137, 5.873], [6.768, 4.906, 3.311], [6.341, 2.031, 12.264], [11.363, 14.222, 2.704], [11.86, 12.78, 12.228], [1.599, 7.895, 5.979]], "Se": [[14.048, 3.423, 10.152], [2.888, 3.236, 13.239], [4.947, 12.49, 7.604], [3.516, 7.021, 13.144], [4.668, 10.74, 12.348], [11.835, 11.112, 5.355], [14.264, 4.552, 2.696], [6.108, 7.779, 10.297], [0.759, 6.348, 7.935], [9.993, 14.055, 13.598], [7.999, 11.129, 11.161], [9.421, 8.866, 3.649], [10.655, 0.064, 5.202], [12.867, 2.123, 0.205], [11.419, 10.526, 9.089], [2.518, 8.897, 9.857], [8.868, 13.134, 8.235], [7.342, 12.616, 4.754], [13.486, 13.147, 14.19], [3.165, 4.786, 10.033], [7.468, 8.495, 13.99], [5.471, 4.286, 5.458], [0.15, 11.86, 10.663], [6.251, 11.863, 1.202], [9.02, 2.881, 0.095], [11.329, 10.358, 13.1], [7.843, 9.726, 7.495], [5.238, 1.031, 0.886], [9.703, 7.537, 11.053], [4.073, 0.443, 4.696], [2.052, 2.145, 2.263], [4.073, 7.832, 6.953], [10.474, 2.696, 7.434], [6.146, 7.404, 3.685], [9.908, 12.185, 2.042], [4.784, 5.047, 1.544], [2.435, 12.833, 1.541], [7.822, 4.69, 8.921], [6.489, 4.6, 12.259], [7.586, 1.521, 3.166], [13.46, 8.039, 10.581], [0.285, 13.737, 4.847], [6.953, 1.295, 6.881], [2.349, 6.054, 4.248], [13.346, 3.547, 6.059], [11.73, 5.925, 0.035], [11.572, 6.175, 8.536], [12.852, 7.108, 4.91], [1.885, 0.454, 10.644], [4.017, 10.828, 4.452], [9.151, 5.965, 5.572], [1.114, 9.886, 13.516], [3.898, 9.108, 1.243], [10.812, 3.729, 3.228], [2.207, 2.448, 7.451]], "Te": [[0.689, 9.988, 3.169], [5.335, 1.266, 9.742], [8.656, 1.106, 10.75], [1.043, 6.334, 1.323], [13.391, 0.148, 8.287], [11.009, 2.65, 10.998], [2.659, 14.074, 13.07], [14.056, 6.023, 13.471], [0.608, 10.901, 7.427], [12.902, 9.207, 1.832]]}}, "structure_relaxed_by_dft": {"cubic_cell_side_angstrom": 14.543, "positions_angstrom": {"Ge": [[9.727, 1.909, 2.467], [9.197, 10.985, 9.231], [4.236, 11.361, 2.213], [3.679, 0.408, 2.324], [7.77, 8.85, 11.751], [11.448, 9.188, 11.24], [9.778, 5.12, 7.578], [0.817, 12.179, 13.044], [2.66, 2.923, 9.946], [4.965, 12.982, 5.306], [10.735, 1.776, 13.733], [14.362, 11.514, 5.044], [4.537, 6.475, 5.017], [4.082, 3.049, 0.756], [0.582, 9.496, 11.423], [4.178, 8.605, 11.602], [14.534, 2.508, 7.857], [1.451, 13.57, 7.197], [12.385, 4.03, 1.346], [13.27, 5.777, 6.83], [5.677, 9.992, 14.467], [7.229, 12.083, 7.216], [8.317, 2.64, 8.543], [11.122, 10.612, 3.231], [13.818, 0.952, 10.832], [4.389, 5.081, 12.047], [8.37, 0.664, 5.542]], "Sb": [[10.69, 8.273, 5.933], [6.895, 4.962, 3.285], [6.284, 2.01, 12.152], [11.45, 14.404, 2.96], [11.941, 12.805, 12.227], [1.558, 7.882, 5.85]], "Se": [[14.113, 3.351, 10.014], [3.195, 3.203, 13.036], [4.945, 12.645, 7.65], [3.745, 7.022, 13.335], [4.696, 10.765, 12.463], [12.002, 11.216, 5.353], [14.308, 4.626, 2.58], [6.083, 7.817, 10.404], [0.76, 6.376, 7.844], [9.986, 14.093, 13.513], [8.046, 11.167, 11.274], [9.409, 9.088, 3.786], [10.627, 14.437, 5.409], [12.787, 1.862, 0.379], [11.483, 10.478, 9.226], [2.418, 8.827, 10.029], [8.903, 13.209, 8.449], [7.385, 12.809, 4.908], [13.52, 13.123, 14.244], [3.693, 5.272, 9.846], [7.507, 8.541, 14.106], [5.544, 4.349, 5.407], [0.096, 11.756, 10.77], [6.353, 11.867, 1.258], [8.886, 2.655, 0.369], [11.345, 10.447, 13.209], [7.88, 9.837, 7.585], [5.442, 1.062, 0.86], [9.684, 7.551, 11.164], [4.142, 0.536, 4.678], [2.248, 2.258, 2.097], [4.007, 7.893, 6.829], [10.295, 2.803, 7.257], [6.19, 7.454, 3.613], [10.118, 12.378, 1.995], [4.967, 5.098, 1.453], [2.567, 12.97, 1.614], [7.882, 4.909, 9.012], [6.698, 4.57, 12.365], [7.637, 1.712, 3.557], [13.419, 7.873, 11.034], [0.444, 13.769, 4.888], [6.768, 1.225, 7.453], [2.399, 6.098, 4.082], [13.331, 3.52, 6.056], [12.084, 5.483, 13.963], [11.635, 6.212, 8.561], [12.814, 7.056, 4.881], [1.635, 0.135, 10.627], [4.082, 10.955, 4.531], [9.034, 6.25, 5.679], [1.148, 9.858, 13.679], [3.902, 9.21, 1.322], [10.894, 3.888, 3.198], [2.312, 2.52, 7.491]], "Te": [[0.499, 10.426, 2.732], [5.017, 1.357, 9.754], [8.838, 1.338, 10.775], [1.129, 6.018, 0.88], [13.559, 0.075, 8.194], [10.546, 3.351, 11.672], [2.545, 14.151, 12.945], [14.488, 4.911, 13.235], [0.763, 10.866, 7.345], [12.811, 9.038, 2.037]]}}, "run_times": ["melt and quench on a learned NEP in LAMMPS, and an anneal on PET-MAD-S 1.6, 6 runs (98 to 102 atoms): 1,030 to 1,077 s each on 4 vCPUs (AMD EPYC).", "r²SCAN+rVV10 relaxation in VASP, 6 runs (98 to 102 atoms): 949 to 1,748 s each on 16 vCPUs (AMD EPYC, Intel Xeon).", "r²SCAN response to a field in VASP, 4 runs (98 to 102 atoms): 1,381 to 2,532 s each on 16 vCPUs (AMD EPYC, Intel Xeon).", "r²SCAN+rVV10 force constants in VASP, 4 runs (98 to 102 atoms): 379 to 595 s each on 16 vCPUs (AMD EPYC, Intel Xeon).", "r²SCAN+rVV10 elastic constants in VASP, 6 runs (98 to 102 atoms): 771 to 1,339 s each on 16 vCPUs (AMD EPYC).", "HSE06 levels in VASP, 4 runs (98 to 102 atoms): 203 to 320 s each on 16 vCPUs (AMD EPYC, Intel Xeon).", "r²SCAN optical spectrum in VASP, 4 runs (98 to 102 atoms): 357 to 1,023 s each on 16 vCPUs (AMD EPYC, Intel Xeon)."]}